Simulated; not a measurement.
{"formula": "MgSn(SO4)3", "space_group": "R3c", "property": "orbital make-up of the electronic states", "method": {"name": "r²SCAN, with Löwdin's projections of the states", "program": "our DFT code", "known_error": "In our tests on 61 crystals, our DFT code and VASP agreed within 0.05 eV on a centre and 1 point on a share nine times in ten, but another choice of orbitals often changes a share by 10 to 60% of itself, and typically moves a centre by 0.1 eV, or by 0.3 for an early metal's d and 0.7 for a metal's p."}, "notes": ["Our DFT code projects the states on free atoms' orbitals, made orthogonal by Löwdin's method, and our own script averages over energy, so counts and shares are approximate.", "A shell's centre is the mean energy of the middle 80% of its filled states, over all its element's atoms, and its marks are the means around their 10% and 90% points. Its count includes its share of the bonds, so a formally empty shell has one too.", "What a shell has below the lowest energy that is counted, as in the 2s bands of N, O and F, is left out, so its count can be short.", "Energies are from the valence-band top, and states are counted down to −12 eV, or −17 for Sn 5s. A shell may have gaps between its marks, so its centre is a mean and needn't be a level. Weight in a distant band can pull a mark far out, and the centre too.", "The shares of the highest filled and the lowest empty state are means over any states that are degenerate with them. Those within 0.3 eV can differ, since a flatter band nearby can outweigh that state.", "The rest of the states lies in shells that aren't named, such as most elements' outer s, or in no orbital, as between the atoms. Most metals' empty p shells aren't projected on, so their neighbours' counts and shares take in part of that weight.", "These states are calculated without spin–orbit coupling, which would split Sn 5p.", "The remaining notes are on the crystal's structure and ground state.", "The gap in r²SCAN is typically 20 to 30% too narrow, by our tests."], "structure": {"cell": {"a": 8.653, "c": 21.857}, "sites": [["Mg", "6a", 0, 0, -0.0047], ["Sn", "6a", 0, 0, 0.208], ["S", "18b", -0.004, 0.2895, 0.1026], ["O", "18b", 0.0249, 0.1915, 0.7677], ["O", "18b", 0.0038, 0.1944, 0.0496], ["O", "18b", 0.1523, 0.4502, 0.8268], ["O", "18b", 0.1534, 0.4625, 0.109]], "relaxed_in": "r²SCAN", "starting_structure": "a calculated one from the Materials Project"}, "values": {"filled_shells": {"Sn 5s": {"electrons_per_atom": 0.6, "centre_eV": -9.46, "lower_mark_eV": -11.4, "upper_mark_eV": -3.5}, "Sn 5p": {"electrons_per_atom": 1.0, "centre_eV": -7.11, "lower_mark_eV": -10.0, "upper_mark_eV": -2.9}, "S 3p": {"electrons_per_atom": 1.2, "centre_eV": -6.3, "lower_mark_eV": -8.2, "upper_mark_eV": -3.1}, "O 2p": {"electrons_per_atom": 4.9, "centre_eV": -3.04, "lower_mark_eV": -7.5, "upper_mark_eV": -0.5}}, "shares_within_0.3_eV_of_the_valence_band_top_percent": {"O 2p": 99, "the rest": 1}, "shares_within_0.3_eV_of_the_conduction_band_bottom_percent": {"Sn 5s": 49, "O 2p": 14, "S 3p": 7, "Sn 5p": 1, "the rest": 30}, "shares_of_the_highest_filled_state_percent": {"O 2p": 99, "the rest": 1}, "shares_of_the_lowest_empty_state_percent": {"Sn 5s": 50, "O 2p": 12, "S 3p": 7, "the rest": 31}}, "ground_state": {"method": "r²SCAN", "program": "our DFT code", "energy_above_hull_meV_per_atom": 0, "magnetic_order": "none"}, "run_times": {"this_property": ["Our DFT code, r²SCAN single point with density of states (34 atoms, 4×4×4 k-mesh, 8×8×8 k-mesh for the density of states): 67 s on 16 vCPUs (AMD EPYC)."]}}